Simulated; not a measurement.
{"series": "Capture at the (0/-1) level of Si_C in 4H-SiC, alone and with a neighbouring defect", "what_changes": "the neighbour", "about": "These values are gathered from the members' own records, and the series may have further members that aren't given here. A pair of members is compared in the methods that have both. The methods disagree on it if two put it in opposite orders, each by more than any stated margin, and it's otherwise too close to tell if one is within that margin. Signs are counted likewise. A percentage is null where the mean size is within the margin. Agreement between methods doesn't show that they're right.", "quantities": [{"quantity": "the level above the valence band, in eV", "methods_and_checks": ["DFT, in supercells of 120 to 224 sites, with the screened hybrid HSE06, r²SCAN with 1/ε∞ of exact exchange (DD-r²SCAN), the middle-range hybrid HISS and plain r²SCAN. Each has its own band edges and its own curves, along the line between the two charges' minima. A small v is a vacancy. HSE06's levels passed their lab check, missing 55 measured ones, mostly in Si, Ge and GaN, by 0.13 eV on average (10% of the gap), while HISS's and r²SCAN's failed it. HSE06's differences within a host missed by 0.14 eV, nearly their own mean size, its only three in oxides were about 0.4 eV too shallow, and no gate oxide or silicon nitride was checked."], "members": [{"member": "Si_C–v_C", "note": "It lies on the hexagonal site of C and the quasi-cubic site of C.", "HSE06": 2.75, "DD-r²SCAN": 2.83, "HISS": 3.13, "r²SCAN": 2.28}, {"member": "B_C–Si_C", "note": "It lies on the quasi-cubic site of C and the quasi-cubic site of C."}, {"member": "N_C–Si_C", "note": "It lies on the hexagonal site of C and the quasi-cubic site of C. 0 is never the stable charge. It's outside the gap in r²SCAN.", "HSE06": 3.07, "DD-r²SCAN": 3.26, "HISS": 3.42, "r²SCAN": 2.69}, {"member": "F_C–Si_C", "note": "It lies on the quasi-cubic site of C and the quasi-cubic site of C. It's outside the gap in r²SCAN.", "HSE06": 3.03, "DD-r²SCAN": 3.25, "HISS": 3.48, "r²SCAN": 2.65}, {"member": "Si_C–F_i", "note": "It lies on the hexagonal site of C. 0 is never the stable charge.", "HSE06": 1.2, "DD-r²SCAN": 1.33, "HISS": 1.42}, {"member": "Mg_Si–Si_C", "note": "It lies on the quasi-cubic site of C and the quasi-cubic site of Si.", "HSE06": 1.47, "DD-r²SCAN": 1.54, "HISS": 1.63, "r²SCAN": 1.13}, {"member": "Al_Si–Si_C", "note": "It lies on the quasi-cubic site of C and the quasi-cubic site of Si. Its own record has further notes.", "HSE06": 1.44, "DD-r²SCAN": 1.6, "HISS": 1.72, "r²SCAN": 1.11}, {"member": "Cl_C–Si_C", "note": "It lies on the hexagonal site of C and the quasi-cubic site of C. Its own record has further notes.", "HSE06": 2.8, "DD-r²SCAN": 2.98, "HISS": 3.21, "r²SCAN": 2.38}, {"member": "Sc_Si–Si_C", "note": "It lies on the quasi-cubic site of C and the quasi-cubic site of Si. Its own record has further notes.", "HSE06": 1.42, "DD-r²SCAN": 1.58, "HISS": 1.72, "r²SCAN": 1.08}, {"member": "Si_C–Ti_Si", "note": "It lies on the quasi-cubic site of C and the quasi-cubic site of Si.", "HSE06": 2.9, "DD-r²SCAN": 3.05, "HISS": 3.11, "r²SCAN": 2.56}, {"member": "Si_C–V_Si", "note": "It lies on the quasi-cubic site of C and the quasi-cubic site of Si.", "DD-r²SCAN": 2.31, "r²SCAN": 1.91}, {"member": "Ga_Si–Si_C", "note": "It lies on the hexagonal site of Si and the quasi-cubic site of C. Its own record has further notes.", "HSE06": 1.42, "DD-r²SCAN": 1.55, "HISS": 1.67, "r²SCAN": 1.08}, {"member": "As_Si–Si_C", "note": "It lies on the hexagonal site of C and the quasi-cubic site of Si. 0 is never the stable charge. It's outside the gap in r²SCAN.", "HSE06": 3.08, "DD-r²SCAN": 3.27, "HISS": 3.54, "r²SCAN": 2.64}]}, {"quantity": "the mean of the two charges' relaxation energies, in eV", "methods_and_checks": ["DFT, in supercells of 120 to 224 sites, with the screened hybrid HSE06, r²SCAN with 1/ε∞ of exact exchange (DD-r²SCAN), the middle-range hybrid HISS and plain r²SCAN. Each has its own band edges and its own curves, along the line between the two charges' minima. A small v is a vacancy. These missed their lab check: 20 in HSE06, mostly in GaN, were too large by 0.17 eV on average (53% of their mean), as an offset and not a factor, though changes within a host were good to 28%."], "members": [{"member": "Si_C–v_C", "note": "It lies on the hexagonal site of C and the quasi-cubic site of C.", "HSE06": 0.51, "DD-r²SCAN": 0.54, "r²SCAN": 0.5}, {"member": "B_C–Si_C", "note": "It lies on the quasi-cubic site of C and the quasi-cubic site of C.", "HSE06": 0.42, "DD-r²SCAN": 0.43, "r²SCAN": 0.37}, {"member": "N_C–Si_C", "note": "It lies on the hexagonal site of C and the quasi-cubic site of C. 0 is never the stable charge. HSE06's, DD-r²SCAN's, HISS's and r²SCAN's rest on an extended curve.", "HSE06": 0.73, "DD-r²SCAN": 0.76, "r²SCAN": 0.56}, {"member": "F_C–Si_C", "note": "It lies on the quasi-cubic site of C and the quasi-cubic site of C.", "HSE06": 0.45, "DD-r²SCAN": 0.5, "HISS": 0.55}, {"member": "Si_C–F_i", "note": "It lies on the hexagonal site of C. 0 is never the stable charge.", "HSE06": 0.63, "DD-r²SCAN": 0.66, "HISS": 0.72, "r²SCAN": 0.56}, {"member": "Mg_Si–Si_C", "note": "It lies on the quasi-cubic site of C and the quasi-cubic site of Si.", "HSE06": 0.36, "DD-r²SCAN": 0.36, "r²SCAN": 0.32}, {"member": "Al_Si–Si_C", "note": "It lies on the quasi-cubic site of C and the quasi-cubic site of Si. Its own record has further notes.", "HSE06": 0.42, "DD-r²SCAN": 0.44, "r²SCAN": 0.39}, {"member": "Cl_C–Si_C", "note": "It lies on the hexagonal site of C and the quasi-cubic site of C. Its own record has further notes.", "HSE06": 0.41, "HISS": 0.51, "r²SCAN": 0.38}, {"member": "Sc_Si–Si_C", "note": "It lies on the quasi-cubic site of C and the quasi-cubic site of Si. Its own record has further notes.", "HSE06": 0.38, "DD-r²SCAN": 0.39, "HISS": 0.42, "r²SCAN": 0.35}, {"member": "Si_C–Ti_Si", "note": "It lies on the quasi-cubic site of C and the quasi-cubic site of Si.", "HSE06": 0.32, "DD-r²SCAN": 0.33, "HISS": 0.38, "r²SCAN": 0.27}, {"member": "Si_C–V_Si", "note": "It lies on the quasi-cubic site of C and the quasi-cubic site of Si.", "HSE06": 0.35, "DD-r²SCAN": 0.35, "HISS": 0.39, "r²SCAN": 0.31}, {"member": "Ga_Si–Si_C", "note": "It lies on the hexagonal site of Si and the quasi-cubic site of C. Its own record has further notes.", "HSE06": 0.36, "DD-r²SCAN": 0.37, "HISS": 0.41, "r²SCAN": 0.33}, {"member": "As_Si–Si_C", "note": "It lies on the hexagonal site of C and the quasi-cubic site of Si. 0 is never the stable charge.", "HSE06": 0.43, "DD-r²SCAN": 0.45, "HISS": 0.49, "r²SCAN": 0.38}]}, {"quantity": "the classical barrier to capturing an electron, in eV, where the level is in the gap and the curves give one under 2.5", "methods_and_checks": ["DFT, in supercells of 120 to 224 sites, with the screened hybrid HSE06, r²SCAN with 1/ε∞ of exact exchange (DD-r²SCAN), the middle-range hybrid HISS and plain r²SCAN. Each has its own band edges and its own curves, along the line between the two charges' minima. A small v is a vacancy. These missed their lab check: half of 16 in HSE06 were 0.12 to 2.3 eV where the measured activation energy is under 0.09, so a high one doesn't show that the real capture is slow."], "members": [{"member": "Si_C–v_C", "note": "It lies on the hexagonal site of C and the quasi-cubic site of C. DD-r²SCAN's rests on an extended curve.", "HSE06": 0.01, "DD-r²SCAN": 0.01, "HISS": 0.0, "r²SCAN": 0.01}, {"member": "B_C–Si_C", "note": "It lies on the quasi-cubic site of C and the quasi-cubic site of C."}, {"member": "N_C–Si_C", "note": "It lies on the hexagonal site of C and the quasi-cubic site of C. 0 is never the stable charge. DD-r²SCAN's rests on an extended curve.", "DD-r²SCAN": 0.06}, {"member": "F_C–Si_C", "note": "It lies on the quasi-cubic site of C and the quasi-cubic site of C.", "HSE06": 0.06, "DD-r²SCAN": 0.02, "HISS": 0.05}, {"member": "Si_C–F_i", "note": "It lies on the hexagonal site of C. 0 is never the stable charge."}, {"member": "Mg_Si–Si_C", "note": "It lies on the quasi-cubic site of C and the quasi-cubic site of Si."}, {"member": "Al_Si–Si_C", "note": "It lies on the quasi-cubic site of C and the quasi-cubic site of Si. Its own record has further notes."}, {"member": "Cl_C–Si_C", "note": "It lies on the hexagonal site of C and the quasi-cubic site of C. Its own record has further notes.", "HSE06": 0.0, "DD-r²SCAN": 0.02, "HISS": 0.0, "r²SCAN": 0.01}, {"member": "Sc_Si–Si_C", "note": "It lies on the quasi-cubic site of C and the quasi-cubic site of Si. Its own record has further notes."}, {"member": "Si_C–Ti_Si", "note": "It lies on the quasi-cubic site of C and the quasi-cubic site of Si. DD-r²SCAN's and HISS's rest on an extended curve.", "HSE06": 0.01, "DD-r²SCAN": 0.01, "HISS": 0.02, "r²SCAN": 0.04}, {"member": "Si_C–V_Si", "note": "It lies on the quasi-cubic site of C and the quasi-cubic site of Si."}, {"member": "Ga_Si–Si_C", "note": "It lies on the hexagonal site of Si and the quasi-cubic site of C. Its own record has further notes."}, {"member": "As_Si–Si_C", "note": "It lies on the hexagonal site of C and the quasi-cubic site of Si. 0 is never the stable charge.", "HSE06": 0.08, "DD-r²SCAN": 0.03, "HISS": 0.07}]}, {"quantity": "the classical barrier to capturing a hole, in eV, where the level is in the gap and the curves give one under 2.5", "methods_and_checks": ["DFT, in supercells of 120 to 224 sites, with the screened hybrid HSE06, r²SCAN with 1/ε∞ of exact exchange (DD-r²SCAN), the middle-range hybrid HISS and plain r²SCAN. Each has its own band edges and its own curves, along the line between the two charges' minima. A small v is a vacancy. These missed their lab check: half of 16 in HSE06 were 0.12 to 2.3 eV where the measured activation energy is under 0.09, so a high one doesn't show that the real capture is slow."], "members": [{"member": "Si_C–v_C", "note": "It lies on the hexagonal site of C and the quasi-cubic site of C. HSE06's rests on an extended curve."}, {"member": "B_C–Si_C", "note": "It lies on the quasi-cubic site of C and the quasi-cubic site of C. HSE06's, DD-r²SCAN's, HISS's and r²SCAN's rest on an extended curve."}, {"member": "N_C–Si_C", "note": "It lies on the hexagonal site of C and the quasi-cubic site of C. 0 is never the stable charge. HSE06's, DD-r²SCAN's and HISS's rest on an extended curve."}, {"member": "F_C–Si_C", "note": "It lies on the quasi-cubic site of C and the quasi-cubic site of C. HSE06's is over 2.5."}, {"member": "Si_C–F_i", "note": "It lies on the hexagonal site of C. 0 is never the stable charge. HSE06's, DD-r²SCAN's, HISS's and r²SCAN's rest on an extended curve."}, {"member": "Mg_Si–Si_C", "note": "It lies on the quasi-cubic site of C and the quasi-cubic site of Si."}, {"member": "Al_Si–Si_C", "note": "It lies on the quasi-cubic site of C and the quasi-cubic site of Si. Its own record has further notes. DD-r²SCAN's, HISS's and r²SCAN's rest on an extended curve."}, {"member": "Cl_C–Si_C", "note": "It lies on the hexagonal site of C and the quasi-cubic site of C. Its own record has further notes. HSE06's is over 2.5. r²SCAN's rests on an extended curve."}, {"member": "Sc_Si–Si_C", "note": "It lies on the quasi-cubic site of C and the quasi-cubic site of Si. Its own record has further notes. HSE06's, DD-r²SCAN's, HISS's and r²SCAN's rest on an extended curve."}, {"member": "Si_C–Ti_Si", "note": "It lies on the quasi-cubic site of C and the quasi-cubic site of Si. HSE06's is over 2.5."}, {"member": "Si_C–V_Si", "note": "It lies on the quasi-cubic site of C and the quasi-cubic site of Si. HSE06's is over 2.5. r²SCAN's rests on an extended curve."}, {"member": "Ga_Si–Si_C", "note": "It lies on the hexagonal site of Si and the quasi-cubic site of C. Its own record has further notes. DD-r²SCAN's, HISS's and r²SCAN's rest on an extended curve."}, {"member": "As_Si–Si_C", "note": "It lies on the hexagonal site of C and the quasi-cubic site of Si. 0 is never the stable charge. HSE06's is over 2.5."}]}]}